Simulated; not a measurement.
{"formula": "RbMo6Se7", "space_group": "R-3", "property": "band gap", "method": {"name": "HSE06, without phonons or spin–orbit coupling", "program": "dft", "known_error": "In our tests HSE06 closed several narrow gaps, of up to 0.3 eV, and an optical one of 0.75 eV. A zero can also be false where the real crystal has a lower symmetry."}, "notes": ["The calculation keeps the crystal's symmetry, so it could miss a gap that needs orbitals or charges to order, or atoms to pair."], "structure": {"cell": {"a": 9.706, "c": 24.736}, "sites": [["Rb", "6c", 0, 0, 0.1318], ["Mo", "18f", 0.0132, 0.1642, 0.5444], ["Mo", "18f", 0.019, 0.1642, 0.3623], ["Se", "6c", 0, 0, 0.2805], ["Se", "18f", 0.0059, 0.3746, 0.2964], ["Se", "18f", 0.011, 0.3712, 0.1194]], "relaxed_in": "r²SCAN", "starting_structure": "a measured one from the Crystallography Open Database"}, "values": {"band_gap_eV": 0.0}, "ground_state": {"method": "r²SCAN", "program": "dft", "energy_above_hull_meV_per_atom": 9, "band_gap_eV": 0.0, "magnetic_order": "none"}, "notes_on_the_results": {"notes": ["The remaining notes are on the crystal's structure and ground state.", "The ground state's Fermi level lies about 0.3 eV below a gap of about 1.0 eV, with 4 holes between them for every 28 atoms."]}, "run_times": {"this_property": ["HSE06 single point with band energies (28 atoms, 3×3×3 k-mesh, bands at 6 k-points): 80 s on 32 vCPUs (Intel Xeon).", "HSE06 single point (28 atoms, 3×3×3 k-mesh): 35 s on 32 vCPUs (Intel Xeon).", "Together these used 61 vCPU-minutes."]}}